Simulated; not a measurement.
{"formula": "YRhGa", "space_group": "Pnma", "property": "optical response and colour of a metal", "method": {"name": "r²SCAN", "program": "dft", "known_error": "In our tests on 21 metals, its reflectance near 633 nm missed the measured one by 4 percentage points in the median, but by 19 to 28 in copper, TiN and AuAl₂, and in an earlier test by 38 in VN."}, "notes": ["The spectrum is that of independent particles, without local fields or spin–orbit coupling. The free electrons' damping isn't calculated, but taken as 0.1 eV. The transitions between bands are smeared by 0.1 eV, and their lifetimes, which would smooth peaks and dips, are left out.", "A reflectance is a flat surface's at normal incidence, and the colour is that of its mirror reflection in daylight. They and ε are means over polarisations. The film is free-standing and has that mean ε, and the sunlight is AM1.5G. The sphere is far smaller than the wavelength, and a value for a range is a mean over photon energy.", "The lowest plasmon is taken as the first energy at which ε₁ rises through zero with an ε₂ under 2, or under 5 if that zero is sharp. The strongest peak of energy loss can lie far higher. Over 8 eV ε₁ often grazes zero, so the plasmon can be many eV wide, and another zero could have counted. Its energy hasn't been tested against measurement."], "caution": "The crystal's structure or ground state is in some doubt; see the notes after the results.", "values": {"unscreened_plasma_energy_of_free_electrons_eV": 3.74, "least_unscreened_plasma_energy_over_polarisations_eV": 1.97, "polarisation_of_plasmon_and_onset": "along b", "lowest_plasmon_eV": 14.21, "interband_onset_eV": null, "reflectance_percent": {"450 nm": 52, "550 nm": 52, "633 nm": 54, "650 nm": 55}, "permittivity_at_633_nm": {"ε1": -0.73, "ε2": 17}, "interband_ε2": {"0.5 eV": 55, "0.75 eV": 51, "1 eV": 44, "1.25 eV": 29, "1.5 eV": 21, "2 eV": 17, "3 eV": 15, "5 eV": 7.3}, "plasmonic_quality_−ε1/ε2_at_633_nm": 0.04, "colour_CIELAB": {"L*": 78, "a*": 1, "b*": 1, "C*": 2}, "sunlight_absorbed_by_an_opaque_piece_percent": 40, "daylight_through_a_10_nm_film_percent": 27, "width_of_hyperbolic_range_eV": 0.0, "absorption_of_a_small_sphere_in_water_um2_per_um3": {"400 to 700 nm": 17, "700 to 1350 nm": 5.3}, "mean_interband_ε2_from_800_to_2500_nm": 40}, "structure": {"cell": {"a": 6.801, "b": 4.309, "c": 7.709}, "sites": [["Y", "4c", 0.0264, 0.25, 0.1886], ["Rh", "4c", 0.2721, 0.25, 0.8902], ["Ga", "4c", 0.1553, 0.25, 0.5689]], "relaxed_in": "r²SCAN", "starting_structure": "a calculated one from the Materials Project"}, "ground_state": {"method": "r²SCAN", "program": "dft", "energy_above_hull_meV_per_atom": 0, "magnetic_order": "none"}, "notes_on_the_results": {"notes": ["The free electrons' plasma energy is 3.74 eV (3.8 along a, 4.9 along b and 2.0 along c). The plasmon is given for light polarised along b, where the crystal conducts best. That polarisation's ε₁ first rises through zero at 3.87 eV, but with an ε₂ of 7.6 that is too damped to count as a plasmon. The lowest zero that is sharp, or has little loss, is the plasmon at 14.21 eV.", "For light polarised along b, the ε₂ of the transitions between bands is already over 1 at 0.3 eV, the lowest energy that is looked at, so no onset is given. A clear window, in which it stays under 1 just above the plasmon, is looked for only where the plasmon lies under 5 eV.", "At 633 nm, by axis, ε is −4.2 + 17i along a, −6.1 + 14i along b and 8.1 + 20i along c. Depending on the polarisation, it reflects 56% along a, 58% along b and 49% along c, a contrast of 10 points by the unrounded values.", "The absorption of a small sphere of it in water has no strong, clear peak between 0.5 and 5 eV, but rises to 67 μm² per μm³ by 5 eV. The sphere's plasmon needs ε₁ near −3.5 and a small ε₂.", "From 1.51 eV to 2.77 eV, ε₁ is negative for one polarisation and positive for another, and that is the widest of several such stretches. But to count as hyperbolic it has to be larger in size than ε₂ in both, and no such range is 0.05 eV wide. Within that stretch it comes nearest at 1.92 eV, where ε is −4.6 + 18i along a, −6.5 + 14i along b and 8.2 + 18i along c.", "The remaining notes are on the crystal's structure and ground state.", "Learned potentials relaxed some other structures of this formula and put them higher, and DFT didn't calculate them, so one may still be lower."]}, "run_times": {"this_property": ["r²SCAN single point with independent-particle optics (12 atoms, 280 k-points, 106 empty bands): 30 min on 4 vCPUs (AMD EPYC)."]}}